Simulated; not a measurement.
{"material": "monolayer GaSe on ZrSiSe", "family": "contacts to monolayer semiconductors", "design": {"channel": "GaSe", "contact": "ZrSiSe", "face": null}, "system": "monolayer GaSe on ZrSiSe", "channel": "GaSe", "contact": "ZrSiSe", "contact_structure": "ZrSiS type", "contact_face": "(001)", "method": "One unstrained sheet on a slab of the contact, relaxed in r²SCAN+rVV10 by our DFT code, with 0.1 eV of Gaussian smearing, from a structure that the learned potential PET-MAD had chosen and relaxed. The free sheet's HSE06 band edges, with spin–orbit shifts from r²SCAN in VASP, are placed by the electrostatic potential at the sheet's innermost atoms. The values are the cells' weighted mean.", "check_against_measurements": {"summary": "Against published spectra of 18 monolayers on clean conductors (such as those of Bruix et al.), hole barriers were 0.20 eV off (root mean square, and 0.64 at worst), and the change from one channel to another 0.13 eV off, while three monolayer transistors' electron barriers (Xing et al. and Liu et al.) were 0.16 to 0.63 eV under the calculated ones. The change from one contact to another is much less sure: in those spectra it was 0.23 eV off, no better than predicting no change (0.20), and in devices, mostly of thicker flakes that were calculated as one sheet, it was 0.34 eV off against 0.42, a gain that rests on one laboratory's series, with only 5 of 14 large calculated changes measured at half their size or more. One more measured contact gave no result, as its relaxation didn't settle. A later comparison, with one spectrum each of MoSSe, WSSe, PtTe₂, phosphorene, arsenene and PbI₂ (such as that of Sakano et al.), was worse: their hole barriers were 0.38 eV off (0.73 for phosphorene), and a change of channel 0.41 eV, against 0.73 for predicting none. Beyond those, only the dichalcogenides of Mo and W, PtSe₂, InSe and GaSe were compared. The other properties, the metallic compounds and most of the other contacts weren't.", "properties": {"electron barrier": {"bar": "missed, with an error of 0.23 eV in a change of contact in spectra, against 0.20 for predicting no change, though it met the bar in devices and, over all the spectra, for a change of channel", "least_change_taken_as_resolved": "0.45 eV"}, "hole barrier": {"bar": "missed, with an error of 0.23 eV in a change of contact in spectra, against 0.20 for predicting no change, though it met the bar in devices and, over all the spectra, for a change of channel", "least_change_taken_as_resolved": "0.45 eV"}}, "failed": {"a barrier's change between two contacts, against spectra": "an error in a change of 0.23 eV, against a bar of 0.40 and 0.20 for predicting no change, though it beat that against devices"}}, "limits": "This is an ideal, clean and static contact to an undoped sheet, unlike a metal that is evaporated straight onto one. The free sheet's edges are moved rigidly, which leaves out the contact's screening of the gap and the mixing of their states. Barriers read from transistors can be far lower. Only pure Fe, Co and Ni have spin, and no charge density wave is looked for, though a contact's free top layer can relax into one. The sheet can shift one thin slab's work function by up to about 0.3 eV.", "definitions": "The electron barrier is the sheet's conduction edge less the Fermi level, and the hole barrier the Fermi level less its valence edge. The spacing is between the two facing planes of atoms. The work of separation parts the two without letting either relax.", "free_sheet": {"structure": "GaSe type", "lattice_A": [3.75, 3.75], "ionisation_energy_eV": 6.312, "electron_affinity_eV": 3.324}, "values": {"electron_barrier_eV": 1.599, "hole_barrier_eV": 1.389, "work_function_of_slab_underside_eV": 4.961, "vacuum_level_change_on_adding_sheet_eV": -0.035, "rigid_work_of_separation_J_per_m2": 0.244, "spacing_between_outer_planes_A": 3.459}, "cells": [{"contact_thickness": "2 layers", "contact_strains": [0.0379, 0.0272], "area_A2": 97.44, "weight": 1, "values": {"electron_barrier_eV": 1.599, "hole_barrier_eV": 1.389, "work_function_of_slab_underside_eV": 4.961, "vacuum_level_change_on_adding_sheet_eV": -0.035, "rigid_work_of_separation_J_per_m2": 0.244, "spacing_between_outer_planes_A": 3.459}, "largest_force_eV_per_A": 0.006, "structure_from_learned_potential": {"cell_A": [[3.75, 0.0, 0.0], [-0.0, 25.982, 0.0], [0.0, 0.0, 37.03]], "symbols": ["Ga", "Ga", "Se", "Se", "Ga", "Ga", "Se", "Se", "Ga", "Ga", "Se", "Se", "Ga", "Ga", "Se", "Se", "Ga", "Ga", "Se", "Se", "Ga", "Ga", "Se", "Se", "Ga", "Ga", "Se", "Se", "Ga", "Ga", "Se", "Se", "Se", "Se", "Se", "Se", "Se", "Se", "Se", "Zr", "Zr", "Zr", "Zr", "Zr", "Zr", "Zr", "Si", "Si", "Si", "Si", "Si", "Si", "Si", "Si", "Si", "Si", "Si", "Si", "Si", "Si", "Zr", "Zr", "Zr", "Zr", "Zr", "Zr", "Zr", "Se", "Se", "Se", "Se", "Se", "Se", "Se", "Se", "Se", "Se", "Se", "Se", "Se", "Se", "Zr", "Zr", "Zr", "Zr", "Zr", "Zr", "Zr", "Si", "Si", "Si", "Si", "Si", "Si", "Si", "Si", "Si", "Si", "Si", "Si", "Si", "Si", "Zr", "Zr", "Zr", "Zr", "Zr", "Zr", "Zr", "Se", "Se", "Se", "Se", "Se", "Se", "Se"], "positions_A": [[2.538, 16.794, 28.775], [2.544, 16.827, 26.332], [2.538, 18.933, 30.004], [2.53, 19.01, 25.219], [4.412, 20.038, 28.853], [4.408, 20.051, 26.41], [4.414, 22.208, 30.03], [4.422, 22.212, 25.263], [2.538, 23.296, 28.859], [2.542, 23.288, 26.417], [2.54, 25.486, 29.99], [2.532, 25.417, 25.204], [4.414, 26.543, 28.79], [4.41, 26.514, 26.346], [4.414, 28.744, 29.892], [4.42, 28.643, 25.124], [2.538, 29.795, 28.69], [2.541, 29.766, 26.245], [2.535, 31.984, 29.809], [2.528, 31.908, 25.026], [4.409, 33.038, 28.612], [4.406, 33.024, 26.165], [4.412, 35.204, 29.777], [4.42, 35.202, 25.008], [2.537, 36.286, 28.612], [2.54, 36.298, 26.165], [2.534, 38.426, 29.826], [2.525, 38.494, 25.043], [4.408, 39.527, 28.676], [4.405, 39.557, 26.23], [4.413, 41.66, 29.911], [4.424, 41.762, 25.143], [-0.014, 22.269, 21.636], [0.013, 18.55, 21.653], [-0.008, 14.833, 21.636], [0.005, 11.129, 21.644], [0.004, 7.424, 21.642], [-0.008, 3.719, 21.636], [0.013, 0.005, 21.644], [1.877, 20.411, 20.583], [1.879, 16.7, 20.582], [1.875, 12.987, 20.579], [1.881, 9.279, 20.58], [1.875, 5.57, 20.579], [1.879, 1.858, 20.58], [1.877, 24.127, 20.582], [-0.001, 20.412, 18.455], [0.0, 16.701, 18.454], [-0.002, 12.989, 18.451], [0.002, 9.279, 18.452], [-0.001, 5.568, 18.451], [0.001, 1.856, 18.453], [-0.0, 24.126, 18.454], [1.871, 22.269, 18.452], [1.874, 18.556, 18.453], [1.872, 14.845, 18.451], [1.873, 11.134, 18.45], [1.873, 7.424, 18.45], [1.872, 3.712, 18.45], [1.874, 0.0, 18.451], [0.0, 22.271, 16.311], [0.0, 18.559, 16.311], [0.0, 14.847, 16.311], [0.0, 11.135, 16.311], [0.0, 7.424, 16.311], [0.0, 3.712, 16.311], [0.0, 0.0, 16.311], [1.875, 20.415, 15.345], [1.875, 16.703, 15.345], [1.875, 12.991, 15.345], [1.875, 9.279, 15.345], [1.875, 5.568, 15.345], [1.875, 1.856, 15.345], [1.875, 24.126, 15.345], [0.0, 22.271, 13.31], [0.0, 18.559, 13.31], [0.0, 14.847, 13.31], [0.0, 11.135, 13.31], [0.0, 7.424, 13.31], [0.0, 3.712, 13.31], [0.0, 0.0, 13.31], [1.875, 20.415, 12.345], [1.875, 16.703, 12.345], [1.875, 12.991, 12.345], [1.875, 9.279, 12.345], [1.875, 5.568, 12.345], [1.875, 1.856, 12.345], [1.875, 24.126, 12.345], [0.0, 20.415, 10.202], [0.0, 16.703, 10.202], [0.0, 12.991, 10.202], [0.0, 9.279, 10.202], [0.0, 5.568, 10.202], [0.0, 1.856, 10.202], [0.0, 24.126, 10.202], [1.875, 22.271, 10.202], [1.875, 18.559, 10.202], [1.875, 14.847, 10.202], [1.875, 11.135, 10.202], [1.875, 7.424, 10.202], [1.875, 3.712, 10.202], [1.875, 0.0, 10.202], [0.0, 22.271, 8.068], [0.0, 18.559, 8.068], [0.0, 14.847, 8.068], [0.0, 11.135, 8.068], [0.0, 7.424, 8.068], [0.0, 3.712, 8.068], [0.0, 0.0, 8.068], [1.875, 20.415, 7.0], [1.875, 16.703, 7.0], [1.875, 12.991, 7.0], [1.875, 9.279, 7.0], [1.875, 5.568, 7.0], [1.875, 1.856, 7.0], [1.875, 24.126, 7.0]]}, "structure_after_dft": {"cell_A": [[3.75, 0.0, 0.0], [-0.0, 25.982, 0.0], [0.0, 0.0, 37.03]], "symbols": ["Ga", "Ga", "Se", "Se", "Ga", "Ga", "Se", "Se", "Ga", "Ga", "Se", "Se", "Ga", "Ga", "Se", "Se", "Ga", "Ga", "Se", "Se", "Ga", "Ga", "Se", "Se", "Ga", "Ga", "Se", "Se", "Ga", "Ga", "Se", "Se", "Se", "Se", "Se", "Se", "Se", "Se", "Se", "Zr", "Zr", "Zr", "Zr", "Zr", "Zr", "Zr", "Si", "Si", "Si", "Si", "Si", "Si", "Si", "Si", "Si", "Si", "Si", "Si", "Si", "Si", "Zr", "Zr", "Zr", "Zr", "Zr", "Zr", "Zr", "Se", "Se", "Se", "Se", "Se", "Se", "Se", "Se", "Se", "Se", "Se", "Se", "Se", "Se", "Zr", "Zr", "Zr", "Zr", "Zr", "Zr", "Zr", "Si", "Si", "Si", "Si", "Si", "Si", "Si", "Si", "Si", "Si", "Si", "Si", "Si", "Si", "Zr", "Zr", "Zr", "Zr", "Zr", "Zr", "Zr", "Se", "Se", "Se", "Se", "Se", "Se", "Se"], "positions_A": [[2.547, 16.797, 28.745], [2.551, 16.836, 26.316], [2.534, 18.93, 29.972], [2.526, 19.017, 25.206], [4.408, 20.038, 28.833], [4.404, 20.051, 26.404], [4.42, 22.207, 29.998], [4.427, 22.209, 25.259], [2.546, 23.296, 28.84], [2.549, 23.282, 26.413], [2.534, 25.492, 29.946], [2.527, 25.4, 25.18], [4.408, 26.538, 28.748], [4.406, 26.499, 26.317], [4.42, 28.751, 29.814], [4.427, 28.62, 25.078], [2.546, 29.795, 28.618], [2.548, 29.755, 26.186], [2.533, 31.988, 29.713], [2.526, 31.893, 24.952], [4.407, 33.035, 28.523], [4.405, 33.017, 26.087], [4.421, 35.202, 29.673], [4.43, 35.202, 24.94], [2.547, 36.292, 28.526], [2.55, 36.306, 26.092], [2.533, 38.421, 29.743], [2.524, 38.509, 24.98], [4.407, 39.529, 28.611], [4.404, 39.565, 26.177], [4.421, 41.65, 29.856], [4.43, 41.78, 25.117], [-0.016, 22.272, 21.622], [0.014, 18.549, 21.639], [-0.013, 14.832, 21.626], [0.004, 11.129, 21.632], [0.002, 7.427, 21.629], [-0.012, 3.726, 21.624], [0.014, 0.012, 21.637], [1.874, 20.411, 20.568], [1.876, 16.698, 20.569], [1.871, 12.986, 20.569], [1.878, 9.279, 20.568], [1.871, 5.573, 20.568], [1.877, 1.861, 20.568], [1.874, 24.131, 20.568], [-0.001, 20.413, 18.455], [0.0, 16.701, 18.454], [-0.002, 12.989, 18.453], [0.001, 9.279, 18.453], [-0.002, 5.57, 18.452], [0.0, 1.858, 18.454], [-0.001, 24.128, 18.455], [1.873, 22.271, 18.45], [1.876, 18.556, 18.45], [1.874, 14.844, 18.449], [1.875, 11.134, 18.448], [1.875, 7.425, 18.448], [1.874, 3.715, 18.448], [1.876, 0.003, 18.45], [0.0, 22.271, 16.311], [0.0, 18.559, 16.311], [0.0, 14.847, 16.311], [0.0, 11.135, 16.311], [0.0, 7.424, 16.311], [0.0, 3.712, 16.311], [0.0, 0.0, 16.311], [1.875, 20.415, 15.351], [1.875, 16.703, 15.351], [1.875, 12.991, 15.351], [1.875, 9.279, 15.351], [1.875, 5.568, 15.351], [1.875, 1.856, 15.351], [1.875, 24.126, 15.351], [0.0, 22.271, 13.337], [0.0, 18.559, 13.337], [0.0, 14.847, 13.337], [0.0, 11.135, 13.337], [0.0, 7.424, 13.337], [0.0, 3.712, 13.337], [0.0, 0.0, 13.337], [1.875, 20.415, 12.376], [1.875, 16.703, 12.376], [1.875, 12.991, 12.376], [1.875, 9.279, 12.376], [1.875, 5.568, 12.376], [1.875, 1.856, 12.376], [1.875, 24.126, 12.376], [0.0, 20.415, 10.236], [0.0, 16.703, 10.236], [0.0, 12.991, 10.236], [0.0, 9.279, 10.236], [0.0, 5.568, 10.236], [0.0, 1.856, 10.236], [0.0, 24.126, 10.236], [1.875, 22.271, 10.236], [1.875, 18.559, 10.236], [1.875, 14.847, 10.236], [1.875, 11.135, 10.236], [1.875, 7.424, 10.236], [1.875, 3.712, 10.236], [1.875, 0.0, 10.236], [0.0, 22.271, 8.118], [0.0, 18.559, 8.118], [0.0, 14.847, 8.118], [0.0, 11.135, 8.118], [0.0, 7.424, 8.118], [0.0, 3.712, 8.118], [0.0, 0.0, 8.118], [1.875, 20.415, 7.051], [1.875, 16.703, 7.051], [1.875, 12.991, 7.051], [1.875, 9.279, 7.051], [1.875, 5.568, 7.051], [1.875, 1.856, 7.051], [1.875, 24.126, 7.051]]}}], "run_times": ["starting structure from the learned potential PET-MAD (116 atoms): 42 s on 16 vCPUs (Intel Xeon).", "r²SCAN+rVV10 relaxation in our DFT code (116 atoms): 652 s on 60 vCPUs (AMD EPYC).", "r²SCAN+rVV10 single point in our DFT code (116 atoms): 414 s on 60 vCPUs (AMD EPYC).", "r²SCAN+rVV10 single points on the whole and its two parts in our DFT code (116 atoms): 238 s on 60 vCPUs (AMD EPYC)."]}